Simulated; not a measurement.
{"material": "anatase TiO₂ with 1 In for Ti and 1 Ta for Ti in 8 formula units, in the lowest arrangement found, stress-free", "wanted": "its permittivity, soft modes and gap, as a capacitor's dielectric", "series": ["anatase TiO₂ with 1 M for Ti and 1 Ta for Ti in 8 formula units, in the lowest arrangement found, stress-free: M changes", "anatase TiO₂ with 1 In for Ti in 8 formula units, made neutral, in the lowest arrangement found, stress-free: what makes it neutral changes", "anatase TiO₂ with 1 In for Ti and 1 M for Ti in 8 formula units, in the lowest arrangement found, stress-free: M changes", "anatase TiO₂ with n times 1 In for Ti and 1 Ta for Ti, in the lowest arrangement found, stress-free: the share changes"], "method": "Plane-wave PAW DFT in VASP 6.6.1 (a patched build, r10), at 0 K and without spin, in a neutral periodic cell, Ti₆InTaO₁₆. It has a cutoff of 600 eV, mostly the GW potentials, a correction for Pulay stress, and 8 k-points, moved a quarter of a step off Γ. The learned potential PET-MAD relaxed all 3 distinct arrangements of the added and missing atoms. It then searched for distortions from 40 shaken starts, and PBEsol relaxed its lowest 3 minima and went on from the lowest. As the cell repeats, its added In and Ta atoms form endless sheets of sites under 4 Å apart. Each functional relaxed the atoms and the lattice itself, and went on downhill wherever a vibration at Γ was unstable, alone or with a strain, whose stiffness was taken from the learned potential. So only distortions with this cell's period were tried. Force constants are by central differences: along all 69 directions in PBEsol, and along the soft and polar ones (18 in r²SCAN+rVV10 and 18 in the LDA) in the others, with PBEsol's between the rest. Optical permittivities and Born charges are by perturbation theory, which VASP doesn't have for meta-GGAs. So each permittivity that is labelled r²SCAN+rVV10 has that functional's structure and forces, but PBEsol's optical part and Born charges on that structure. For fields of 1 MV/cm, the atoms are relaxed at fixed strain under the field's forces on their zero-field Born charges, with the symmetry that the field leaves. Gaps are on a finer mesh through Γ. A hybrid's is for the r²SCAN+rVV10 structure, as PBEsol's gap there plus the hybrid's change from it on a coarse mesh. The dielectric-dependent hybrid is PBE0 with its share of exact exchange set to 1 over PBEsol's mean optical permittivity there.", "definitions": "Permittivities are relative and at fixed strain, for one domain with classical ions at 0 K, and have no part from moving walls, hopping defects or carriers. a, b and c are the conventional axes of the ideal anatase structure, as this cell deforms them. Where it shears them, values along a, b and c are along the three perpendicular directions that lie nearest to them. A mean is a third of the trace. A numerical range is for every force constant being 0.1 eV/Å² stiffer or softer, and a permittivity is given as over a value where a direction that carries a dipole is too flat to resolve. The permittivity between two fields is the change in electric displacement over the change in field, each applied to the relaxed cell. An axis's soft mode is the lowest transverse vibration that gives at least a tenth of the ions' permittivity along it, or else the one that gives most. Where several give about a tenth, a slight change in the forces can change which that is. A negative frequency is an imaginary one. A polar distortion is one that allows a polarisation which the ions on their ideal sites wouldn't, and may be only a dopant's off-centring. Shifts are from the nearest ideal sites, less the anions' mean shift. Their polarisation has no part from the electrons, and includes that of the atoms that move around a dopant or vacancy, which isn't ferroelectricity. Space groups hold within 0.012 Å, and coordinations are Hoppe's effective ones. A cell's framework is the bonds of the cations on Ti's sites, up to 1.3 times each one's mean length. The cell counts as its phase while it keeps most of the ideal framework's bonds, gains few others, and keeps roughly its shape, so it may be tilted, distorted, or rebuilt around a dopant.", "known_errors": ["Against measurements, where the first method is judged by marks that were set beforehand. In these checks alone, a cell with any polar distortion counts as having a 1/ε of 0, since none of the measured crystals is ferroelectric.", "1/ε of rutile, anatase, SnO₂ and GeO₂ at room temperature, in r²SCAN+rVV10, PBEsol and the LDA: 7 values are off by a mean 27%, 31% and 21%, or with signs −23%, −31% and −19% (mark 20%). That misses.", "1/ε of rutile, titanates and BaZrO₃ under 50 K, in r²SCAN+rVV10, PBEsol and the LDA: 6 values are off by a mean 32%, 49% and 31%, or with signs −27%, −49% and −2.7% (mark 20%). That misses.", "1/ε between undoped oxides or their axes, in r²SCAN+rVV10, PBEsol and the LDA: 20 changes are off by 23%, 24% and 26% of their mean size (mark 50%); the sign is right in 20, 20 and 20 of 20 (mark 80%). That passes. Scored again afterwards, with each polar cell's own permittivity: 20 changes are off by 24%, 26% and 26% of their mean size; the sign is right in 20, 19 and 20 of 20.", "1/ε with doping or alloying, in rutile, perovskites and MgO, where Al in rutile has only a sign, in r²SCAN+rVV10, PBEsol and the LDA: 7 changes are off by 132%, 122% and 136% of their mean size (mark 50%); the sign is right in 8, 5 and 7 of 10 (mark 80%). That misses. Scored again afterwards, with each polar cell's own permittivity: 7 changes are off by 62%, 72% and 63% of their mean size; the sign is right in 8, 6 and 7 of 10.", "SrTiO₃'s permittivity between ±1 MV/cm at room temperature, from a fit that is probably extrapolated, and which of two directions in rutile a field lowers more, in r²SCAN+rVV10, PBEsol and the LDA: 1 value is off by 39%, 54% and 17%, or with signs 39%, 54% and 17% (mark 30%); the sign is right in 1, 1 and 1 of 1 (mark 100%). That misses.", "Undoped oxides' soft modes at room temperature, in r²SCAN+rVV10, PBEsol and the LDA: 11 values are off by a mean 17%, 27% and 15%, or with signs −14%, −27% and −9% (mark 15%). That misses.", "Undoped oxides' lattice constants at room temperature, in r²SCAN+rVV10, PBEsol and the LDA: 12 values are off by a mean 0.2%, 0.3% and 1.2%, or with signs −0.2%, −0.3% and −1.2% (mark 0.5%). That passes.", "Undoped oxides' optical permittivity, which for the first method is PBEsol's on its structure, in r²SCAN+rVV10, PBEsol and the LDA: 7 values are off by a mean 15%, 16% and 15%, or with signs 15%, 16% and 15% (mark 10%). That misses.", "Undoped oxides' gaps, mostly optical ones, in HSE06, the dielectric-dependent hybrid, r²SCAN+rVV10, PBEsol and the LDA: 18 values are off by a mean 8%, 6%, 29%, 42% and 40%, or with signs −2.6%, 3.0%, −29%, −42% and −40% (mark 10%); 11 changes are off by 38%, 20%, 38%, 48% and 43% of their mean size (mark 50%); the sign is right in 10, 11, 10, 9 and 10 of 11 (mark 80%). That passes.", "A ferroelectric cell's permittivity is that of one frozen domain. So a dopant or strain that makes it more polar can lower it here, and yet raise it at room temperature, by bringing the Curie point nearer. No such permittivity has a check against measurements.", "A finer k-mesh moved a soft mode's force constant by up to 0.1 eV/Å² in rutile, anatase and SrTiO₃, which is about 3% of a permittivity of 100, and 30% of one of 1,000. Equivalent axes can differ by as much. Four cases were repeated whole on finer meshes, which moved their gaps by under 1%.", "In the first 63 repeats in Quantum ESPRESSO, with other potentials, PBEsol's 1/ε differed by a median 3%. Soft crystals differed more: KTaO₃'s permittivity was about 330 here and 2,500 there, and BaO's 109 and 75.", "A doped cell is one arrangement, and not an average over them. So the arrangement, and the cell's shape, can decide the sign of a change, and of a trend with the share.", "The learned potential slightly favours polar forms. Of the first 135 cells that were searched again from another seed, two ended lower, by 1 and 4 meV per formula unit. "], "doubts": ["Some of these results are doubtful; see the notes after them."], "principal_static_permittivities": {"PBEsol": [21.5, 211, 258], "LDA": [20.2, 86.1, 86.1]}, "its_share_of_the_ions'_permittivity": {"PBEsol": [0.39, 0.39, 0.16], "LDA": [0.54, 0.54, 0.41]}, "the_cell's_lowest_and_highest_optical_vibration_per_cm": {"PBEsol": [27, 861]}, "gap_eV": {"PBEsol": 2.08, "LDA": 2.05, "HSE06": 3.6, "dielectric-dependent hybrid": 3.55}, "dielectric-dependent_hybrid's_share_of_exact_exchange": 0.165, "space_group": {"r²SCAN+rVV10": "P-42m", "PBEsol": "P2, with a polar distortion", "LDA": "P-42m"}, "a_b_c_A": {"PBEsol": [3.808, 3.808, 9.876], "LDA": [3.778, 3.778, 9.8]}, "angles_deg": {"PBEsol": [90.0, 90.0, 90.0], "LDA": [90.0, 90.0, 90.0]}, "volume_per_formula_unit_A3": {"PBEsol": 35.81, "LDA": 34.97}, "polarisation_of_the_ions'_shifts_by_formal_charges_uC_per_cm2": {"PBEsol": 1.2, "LDA": 0.0}, "changes": {"from": "anatase TiO₂, stress-free", "the gap, in eV": {"PBEsol": -0.06, "LDA": -0.06, "HSE06": -0.09, "dielectric-dependent hybrid": 0.05, "methods_agree_on_the_sign": "no"}}, "notes_on_the_results": {"doubts": ["In r²SCAN+rVV10 and PBEsol a vibration that carries a dipole is so soft that the static permittivity along b (the most polarisable axis in PBEsol) is uncertain by more than 20%.", "The functionals differ more than twofold on the static permittivity along b (the most polarisable axis in PBEsol).", "The cell has a polar distortion in PBEsol but not in r²SCAN+rVV10 and the LDA, so their static permittivities lie on opposite sides of a polar instability.", "In PBEsol the cell is polar, so its permittivity may be a frozen ferroelectric's, and far from that at room temperature.", "In r²SCAN+rVV10, PBEsol and the LDA a vibration is so flat that the space group, and the directions of any tilts or polarisation, aren't settled."]}, "run_times": ["a search with the learned potential PET-MAD (24 atoms): 86 s on 16 vCPUs (Intel Xeon).", "PBEsol relaxation in VASP, 4 runs (24 atoms): 189 to 297 s each on 16 vCPUs (AMD EPYC, Intel Xeon).", "PBEsol forces on displaced atoms in VASP, 3 runs (24 atoms): 1,234 to 1,491 s each on 16 vCPUs (AMD EPYC, Intel Xeon).", "r²SCAN+rVV10 relaxation in VASP (24 atoms): 1,148 s on 16 vCPUs (AMD EPYC).", "PBEsol permittivity and Born charges by perturbation theory in VASP, 2 runs (24 atoms): 1,145 to 1,852 s each on 16 vCPUs (AMD EPYC, Intel Xeon).", "r²SCAN+rVV10 forces on displaced atoms in VASP, 2 runs (24 atoms): 678 to 792 s each on 16 vCPUs (AMD EPYC, Intel Xeon).", "r²SCAN+rVV10 relaxation under constant forces in VASP, 2 runs (24 atoms): 796 to 1,333 s each on 16 vCPUs (AMD EPYC).", "r²SCAN+rVV10 levels on a fine mesh in VASP (24 atoms): 497 s on 16 vCPUs (Intel Xeon).", "PBEsol relaxation under constant forces in VASP, 2 runs (24 atoms): 306 to 327 s each on 16 vCPUs (Intel Xeon).", "PBEsol levels on a fine mesh in VASP, 2 runs (24 atoms): 221 to 557 s each on 16 vCPUs (AMD EPYC).", "LDA relaxation in VASP (24 atoms): 300 s on 16 vCPUs (Intel Xeon).", "LDA forces on displaced atoms in VASP (24 atoms): 552 s on 16 vCPUs (AMD EPYC).", "LDA permittivity and Born charges by perturbation theory in VASP (24 atoms): 958 s on 16 vCPUs (Intel Xeon).", "LDA relaxation under constant forces in VASP (24 atoms): 275 s on 16 vCPUs (AMD EPYC).", "LDA levels on a fine mesh in VASP (24 atoms): 352 s on 16 vCPUs (AMD EPYC).", "HSE06 single point in VASP (24 atoms): 2,765 s on 32 vCPUs (AMD EPYC).", "dielectric-dependent hybrid single point in VASP (24 atoms): 1,078 s on 32 vCPUs (Intel Xeon)."]}